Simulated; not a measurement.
{"material": "Al₃Sc(111) on SiO₂(101) (α-cristobalite structure)", "family": "metal films on ceramics with which they would react", "design": {"metal": "Al3Sc(111)", "substrate": "cristobalite-SiO2(101)"}, "interface": "Al₃Sc(111) on SiO₂(101) (α-cristobalite structure)", "metal_structure": "L1₂", "model": "A clean film on a clean face, at 0 K. It is strained to a common cell with at least six of its atoms to a layer, and never to a smaller one or a multiple of that, even where the two lattices match, so it usually meets the face at many different sites. The work of adhesion is the work to part them, or twice the metal's surface energy if that is less. The contact angle follows from it by the Young–Dupré equation.", "method": "r²SCAN+rVV10 with PAW, in the DFT code. The learned potential PET-MAD searched for the face's reconstruction and the film's placing, and DFT relaxed the lowest that it found, with the ceramic's lower half held and the film's outer layers rigid. There is no dipole correction. The search had left different reconstructions on the slab's top and its underside, and the film was laid on each. The first is the top's, and the second is the underside's, copied to the top. The work is counted from the more stable interface, which is the second, to the lower of the two bare slabs and of the two free films. The structures, the distances and the work before the sides relax are that interface's. The ceramic's surface energy is that of a slab with the lower of those two reconstructions on both sides, by r²SCAN+rVV10, with its own PAW datasets and a smooth cutoff centred on 540 eV. The metal's surface energy is for the film's own strain, by r²SCAN+rVV10, with its own PAW datasets and a smooth cutoff centred on 330 eV. The crystal was strained in the plane as the film is, and its planes' spacing was relaxed. A slab of eight such planes, with one cell in the plane and so no room to reconstruct, was relaxed along its normal, and counted from that crystal. Left free, its planes had moved sideways by under 0.5 Å. With no strain that method gives 1.50 J/m², against 1.50 at 450 eV in the DFT code. Each material's crystal and the ceramic's surface energy were calculated once beforehand, and aren't among this design's timed runs. The crystals are from the DFT code.", "check_against_measurements": {"summary": "This method failed its check. On 45 pairs that would react, changes in the work of adhesion were 1.3 J/m² from those of liquid drops, mostly read at second hand, where 0.45 was allowed and predicting none gives 0.94. Under half of the large changes had the right sign. The drops' works were divided by 0.78, for temperature. A real drop lies on the products of its reaction, while this film lies on the unreacted crystal. The angle was not scored, and the height and any barrier are unchecked.", "properties": {}}, "warnings": ["The film is perfectly ordered, and none of its elements is let gather at a face. Its contact angle is only formal."], "caution": "Some of these results are doubtful; see the notes after them.", "work_of_adhesion_J_per_m2": null, "work_to_part_J_per_m2": null, "work_to_part_before_sides_relax_J_per_m2": null, "work_to_part_by_PET_MAD_J_per_m2": null, "given_back_as_sides_relax_J_per_m2": null, "contact_angle_degrees": null, "metal_surface_energy_J_per_m2": 1.5, "ceramic_surface_energy_mean_of_both_faces_J_per_m2": 0.78, "first_layer_above_highest_ceramic_atom_angstrom": null, "first_layer_to_nearest_ceramic_atom": null, "in_the_top_angstrom_of_a_cell_of_the_bare_face": "1 O, for the reconstruction under the film", "area_angstrom2": 81.6, "film_principal_strains": [-0.0199, -0.0367], "angle_as_laid_between_film_shortest_in_plane_bond_and_face_shortest_repeat_degrees": 29.6, "k_mesh": [3, 3, 1], "electron_barrier_with_HSE06_edges_eV": null, "ceramic_HSE06_gap_on_its_mesh_eV": 7.63, "barrier_range_over_the_middle_atoms_eV": null, "barrier_definition": "The bulk's HSE06 conduction edge, lined up on the electrostatic potential at the slab's middle atoms, less the slab's r²SCAN+rVV10 Fermi level. The range is the span of those atoms' line-ups. That span is between single sites of a thin, relaxed slab, and isn't the mean's error. In 173 test designs the innermost atoms alone moved the mean by at most about 0.25 eV.", "crystals": ["SiO₂ is indexed in P41212, with a = 4.897 Å, c = 6.746 Å, as DFT relaxed it. It started from the Crystallography Open Database's entry 9009686, which PET-MAD relaxed first.", "Al₃Sc is indexed in Pm-3m, with a = 4.079 Å, as DFT relaxed it. It started from the Materials Project's entry mp-2121, which PET-MAD relaxed first."], "structure_relaxed_by_PET_MAD": {"cell_angstrom": [[-8.336, 4.897, 0.0], [-8.336, -4.897, 0.0], [0.0, 0.0, 36.087]], "elements": ["O", "O", "O", "O", "Si", "Si", "O", "O", "Si", "Si", "O", "O", "O", "O", "Si", "Si", "O", "O", "Si", "Si", "O", "O", "O", "O", "O", "O", "O", "O", "Si", "Si", "O", "O", "Si", "Si", "O", "O", "O", "O", "Si", "Si", "O", "O", "Si", "Si", "O", "O", "O", "O", "O", "O", "O", "O", "Si", "Si", "O", "O", "Si", "Si", "O", "O", "O", "O", "Si", "Si", "O", "O", "Si", "Si", "O", "O", "O", "O", "O", "O", "O", "O", "Si", "Si", "O", "O", "Si", "Si", "O", "O", "O", "O", "Si", "Si", "O", "O", "Si", "Si", "O", "O", "O", "O", "Al", "Al", "Al", "Al", "Al", "Al", "Al", "Al", "Al", "Sc", "Sc", "Sc", "Al", "Al", "Al", "Al", "Al", "Al", "Al", "Al", "Al", "Sc", "Sc", "Sc", "Al", "Al", "Al", "Al", "Al", "Al", "Al", "Al", "Al", "Sc", "Sc", "Sc", "Al", "Al", "Al", "Al", "Al", "Al", "Al", "Al", "Al", "Sc", "Sc", "Sc"], "positions_angstrom": [[-5.527, 2.805, 5.5], [-5.527, -2.092, 5.5], [-7.74, -3.398, 6.55], [-7.74, 1.498, 6.55], [-8.752, -3.938, 7.697], [-8.752, 0.959, 7.697], [-9.18, -0.573, 7.425], [-9.18, 4.324, 7.425], [-13.265, -1.136, 6.72], [-4.929, -1.136, 6.72], [-5.401, 0.38, 6.678], [-13.737, 0.38, 6.678], [-5.673, 2.808, 7.857], [-5.673, -2.089, 7.857], [-6.161, 1.785, 6.639], [-6.161, -3.112, 6.639], [-10.084, -3.034, 7.692], [-10.084, 1.863, 7.692], [-10.458, -1.474, 7.845], [-10.458, 3.423, 7.845], [-11.669, -1.141, 6.838], [-3.333, -1.141, 6.838], [-7.99, 1.087, 9.103], [-7.99, -3.81, 9.103], [-10.878, -1.165, 9.364], [-2.543, -1.165, 9.364], [-5.753, 1.016, 10.438], [-14.089, 1.016, 10.438], [-7.338, 0.741, 10.53], [-7.338, -4.156, 10.53], [-7.6, 4.087, 10.88], [-7.6, -0.81, 10.88], [-11.242, -1.03, 10.928], [-2.906, -1.03, 10.928], [-3.278, 0.513, 11.217], [-11.613, 0.513, 11.217], [-12.52, -1.937, 11.312], [-4.184, -1.937, 11.312], [-4.594, 1.408, 11.488], [-12.93, 1.408, 11.488], [-8.035, 1.65, 11.67], [-8.035, -3.246, 11.67], [-8.396, -1.706, 11.965], [-8.396, 3.191, 11.965], [-9.984, -1.459, 11.833], [-9.984, 3.438, 11.833], [-5.114, 1.154, 13.008], [-13.465, 1.141, 13.0], [-7.96, 3.592, 13.474], [-7.97, -1.314, 13.478], [-3.135, 0.976, 14.77], [-11.466, 1.009, 14.723], [-4.71, 0.757, 14.503], [-13.041, 0.759, 14.493], [-13.369, -0.792, 14.816], [-5.072, -0.791, 14.797], [-8.54, -1.031, 14.951], [-8.52, 3.878, 14.95], [-8.916, -4.365, 15.162], [-8.924, 0.524, 15.154], [-9.855, -1.914, 15.288], [-9.831, 2.989, 15.28], [-10.177, -3.463, 15.591], [-10.178, 1.444, 15.565], [-5.542, 1.645, 15.576], [-13.882, 1.639, 15.565], [-5.779, 3.199, 15.916], [-5.801, -1.706, 15.9], [-7.354, 3.508, 16.012], [-7.378, -1.413, 16.011], [-2.095, 1.312, 17.201], [-10.464, 1.319, 17.164], [-13.505, -1.383, 17.39], [-5.183, -1.383, 17.364], [-9.83, -3.728, 19.781], [-9.824, 1.272, 19.731], [-2.652, 0.948, 18.65], [-10.982, 0.972, 18.628], [-11.362, -0.589, 18.754], [-3.076, -0.598, 18.753], [-15.264, -0.726, 19.829], [-6.972, -0.728, 19.857], [-7.499, 0.306, 18.689], [-15.809, 0.332, 18.692], [-7.714, 2.784, 19.833], [-7.787, -2.108, 19.876], [-8.233, 1.28, 19.794], [-8.24, -3.626, 19.802], [-3.914, 1.874, 19.062], [-12.278, 1.856, 19.03], [-12.684, -1.501, 18.75], [-4.391, -1.52, 18.737], [-13.686, -0.957, 19.935], [-5.402, -1.015, 19.921], [-7.586, 0.318, 21.029], [-15.895, 0.3, 21.027], [-20.081, -2.116, 23.37], [-17.307, 2.761, 23.428], [-14.491, -2.112, 23.422], [-17.346, -2.107, 23.409], [-22.86, -2.141, 23.438], [-11.748, -2.11, 23.384], [-18.707, -4.54, 23.422], [-15.916, 0.362, 23.084], [-21.464, 0.359, 23.418], [-18.706, 0.341, 23.49], [-15.919, -4.558, 23.303], [-13.132, 0.335, 23.494], [-20.108, 1.173, 25.818], [-17.296, -3.726, 25.792], [-14.536, 1.188, 25.823], [-17.3, 1.187, 25.821], [-14.541, -3.726, 25.792], [-20.065, -3.725, 25.821], [-18.688, -1.294, 25.812], [-24.252, -1.269, 25.791], [-13.147, -1.294, 25.816], [-10.366, -1.282, 25.899], [-15.921, -1.25, 25.854], [-21.468, -1.281, 25.894], [-17.306, -0.458, 28.231], [-22.863, -0.458, 28.231], [-11.749, -0.458, 28.231], [-20.084, -0.458, 28.231], [-17.306, -5.355, 28.231], [-14.527, -0.458, 28.231], [-18.695, 1.99, 28.231], [-15.916, -2.906, 28.231], [-21.474, -2.906, 28.231], [-18.695, -2.906, 28.231], [-15.916, 1.99, 28.231], [-13.138, -2.906, 28.231], [-20.084, -2.09, 30.586], [-17.306, 2.807, 30.586], [-14.527, -2.09, 30.586], [-17.306, -2.09, 30.586], [-22.863, -2.09, 30.586], [-11.749, -2.09, 30.586], [-18.695, -4.539, 30.586], [-15.916, 0.358, 30.586], [-21.474, 0.358, 30.586], [-18.695, 0.358, 30.586], [-15.916, -4.539, 30.586], [-13.138, 0.358, 30.586]]}, "structure_relaxed_by_DFT": {"cell_angstrom": [[-8.336, 4.897, 0.0], [-8.336, -4.897, 0.0], [0.0, 0.0, 36.087]], "elements": ["O", "O", "O", "O", "Si", "Si", "O", "O", "Si", "Si", "O", "O", "O", "O", "Si", "Si", "O", "O", "Si", "Si", "O", "O", "O", "O", "O", "O", "O", "O", "Si", "Si", "O", "O", "Si", "Si", "O", "O", "O", "O", "Si", "Si", "O", "O", "Si", "Si", "O", "O", "O", "O", "O", "O", "O", "O", "Si", "Si", "O", "O", "Si", "Si", "O", "O", "O", "O", "Si", "Si", "O", "O", "Si", "Si", "O", "O", "O", "O", "O", "O", "O", "O", "Si", "Si", "O", "O", "Si", "Si", "O", "O", "O", "O", "Si", "Si", "O", "O", "Si", "Si", "O", "O", "O", "O", "Al", "Al", "Al", "Al", "Al", "Al", "Al", "Al", "Al", "Sc", "Sc", "Sc", "Al", "Al", "Al", "Al", "Al", "Al", "Al", "Al", "Al", "Sc", "Sc", "Sc", "Al", "Al", "Al", "Al", "Al", "Al", "Al", "Al", "Al", "Sc", "Sc", "Sc", "Al", "Al", "Al", "Al", "Al", "Al", "Al", "Al", "Al", "Sc", "Sc", "Sc"], "positions_angstrom": [[-5.527, 2.805, 5.5], [-5.527, -2.092, 5.5], [-7.74, -3.398, 6.55], [-7.74, 1.498, 6.55], [-8.752, -3.938, 7.697], [-8.752, 0.959, 7.697], [-9.18, -0.573, 7.425], [-9.18, 4.324, 7.425], [-13.265, -1.136, 6.72], [-4.929, -1.136, 6.72], [-5.401, 0.38, 6.678], [-13.737, 0.38, 6.678], [-5.673, 2.808, 7.857], [-5.673, -2.089, 7.857], [-6.161, 1.785, 6.639], [-6.161, -3.112, 6.639], [-10.084, -3.034, 7.692], [-10.084, 1.863, 7.692], [-10.458, -1.474, 7.845], [-10.458, 3.423, 7.845], [-11.669, -1.141, 6.838], [-3.333, -1.141, 6.838], [-7.99, 1.087, 9.103], [-7.99, -3.81, 9.103], [-10.878, -1.165, 9.364], [-2.543, -1.165, 9.364], [-5.753, 1.016, 10.438], [-14.089, 1.016, 10.438], [-7.338, 0.741, 10.53], [-7.338, -4.156, 10.53], [-7.6, 4.087, 10.88], [-7.6, -0.81, 10.88], [-11.242, -1.03, 10.928], [-2.906, -1.03, 10.928], [-3.278, 0.513, 11.217], [-11.613, 0.513, 11.217], [-12.52, -1.937, 11.312], [-4.184, -1.937, 11.312], [-4.594, 1.408, 11.488], [-12.93, 1.408, 11.488], [-8.035, 1.65, 11.67], [-8.035, -3.246, 11.67], [-8.396, -1.706, 11.965], [-8.396, 3.191, 11.965], [-9.984, -1.459, 11.833], [-9.984, 3.438, 11.833], [-5.144, 1.139, 12.984], [-13.487, 1.143, 12.981], [-7.955, 3.586, 13.463], [-7.961, -1.317, 13.466], [-3.118, 0.99, 14.654], [-11.457, 1.017, 14.642], [-4.702, 0.746, 14.483], [-13.038, 0.752, 14.477], [-13.368, -0.803, 14.758], [-5.05, -0.804, 14.771], [-8.526, -1.036, 14.953], [-8.512, 3.869, 14.953], [-8.919, -4.376, 15.129], [-8.93, 0.517, 15.119], [-9.838, -1.929, 15.266], [-9.822, 2.975, 15.264], [-10.19, -3.477, 15.554], [-10.19, 1.43, 15.544], [-5.522, 1.64, 15.548], [-13.872, 1.633, 15.542], [-5.752, 3.197, 15.898], [-5.771, -1.71, 15.904], [-7.33, 3.501, 15.987], [-7.35, -1.406, 15.991], [-2.187, 1.265, 17.124], [-10.526, 1.278, 17.109], [-13.43, -1.366, 17.325], [-5.123, -1.394, 17.337], [-9.818, -3.66, 19.674], [-9.787, 1.294, 19.645], [-2.668, 0.935, 18.626], [-10.978, 0.947, 18.618], [-11.325, -0.623, 18.729], [-3.044, -0.624, 18.744], [-15.262, -0.697, 19.807], [-6.956, -0.718, 19.851], [-7.461, 0.314, 18.658], [-15.801, 0.353, 18.644], [-7.675, 2.795, 19.715], [-7.764, -2.092, 19.788], [-8.197, 1.298, 19.762], [-8.228, -3.608, 19.776], [-3.949, 1.848, 19.003], [-12.279, 1.826, 19.004], [-12.671, -1.507, 18.734], [-4.367, -1.537, 18.748], [-13.68, -0.926, 19.864], [-5.384, -1.004, 19.89], [-7.58, 0.335, 20.993], [-15.918, 0.306, 20.977], [-20.082, -2.111, 23.339], [-17.31, 2.756, 23.393], [-14.501, -2.096, 23.382], [-17.341, -2.098, 23.371], [-22.862, -2.132, 23.387], [-11.755, -2.108, 23.326], [-18.721, -4.532, 23.369], [-15.92, 0.368, 23.188], [-21.456, 0.366, 23.366], [-18.703, 0.344, 23.542], [-15.921, -4.551, 23.291], [-13.136, 0.342, 23.534], [-20.124, 1.189, 25.821], [-17.313, -3.715, 25.78], [-14.549, 1.197, 25.825], [-17.292, 1.196, 25.83], [-14.528, -3.715, 25.779], [-20.055, -3.71, 25.821], [-18.693, -1.308, 25.823], [-24.253, -1.284, 25.778], [-13.148, -1.306, 25.821], [-10.366, -1.277, 25.884], [-15.922, -1.253, 25.865], [-21.472, -1.275, 25.886], [-17.31, -0.454, 28.228], [-22.867, -0.454, 28.228], [-11.752, -0.454, 28.228], [-20.088, -0.454, 28.228], [-17.31, -5.351, 28.228], [-14.531, -0.454, 28.228], [-18.699, 1.995, 28.228], [-15.92, -2.902, 28.228], [-21.477, -2.902, 28.228], [-18.699, -2.902, 28.228], [-15.92, 1.995, 28.228], [-13.142, -2.902, 28.228], [-20.088, -2.086, 30.583], [-17.31, 2.811, 30.583], [-14.531, -2.086, 30.583], [-17.31, -2.086, 30.583], [-22.867, -2.086, 30.583], [-11.752, -2.086, 30.583], [-18.699, -4.534, 30.583], [-15.92, 0.362, 30.583], [-21.477, 0.362, 30.583], [-18.699, 0.362, 30.583], [-15.92, -4.534, 30.583], [-13.142, 0.362, 30.583]]}, "notes_on_the_results": {"warnings": ["The face's reconstructions come from short searches, so the film or the bare face may prefer yet another.", "To fit the cell, the film's area is reduced by over 5%. The metal's surface energy is that strained film's. The comparison with measurements used unstrained ones, so it doesn't test this one.", "By PET-MAD's energies of known phases, these two would react, by 0.41 eV an atom. This is their contact before any new phase has grown."], "why_null": "Values of work_of_adhesion_J_per_m2, work_to_part_J_per_m2, work_to_part_before_sides_relax_J_per_m2, work_to_part_by_PET_MAD_J_per_m2, given_back_as_sides_relax_J_per_m2, contact_angle_degrees, first_layer_above_highest_ceramic_atom_angstrom, first_layer_to_nearest_ceramic_atom, electron_barrier_with_HSE06_edges_eV and barrier_range_over_the_middle_atoms_eV that aren't known to be sound are left out."}, "run_times": ["search of a film's placings with PET-MAD (144 atoms): 155 s on 16 vCPUs (AMD EPYC).", "r²SCAN+rVV10 relaxation of a slab, 5 runs (48 to 144 atoms): 48 to 335 s each on 16 vCPUs (Intel Xeon).", "r²SCAN+rVV10 single point of a bare slab, 2 runs (96 atoms): 30 to 71 s each on 16 vCPUs (AMD EPYC, Intel Xeon).", "r²SCAN+rVV10 single point of a bare film in the DFT code, 2 runs (48 atoms): 27 to 38 s each on 16 vCPUs (AMD EPYC, Intel Xeon).", "r²SCAN+rVV10 single point of a joined cell, 2 runs (144 atoms): 62 to 70 s each on 16 vCPUs (AMD EPYC).", "r²SCAN+rVV10 single point of a crystal (12 atoms): 40 s on 16 vCPUs (Intel Xeon).", "HSE06 single point of a crystal (12 atoms): 16 s on 16 vCPUs (Intel Xeon).", "search of a film's placings with PET-MAD (144 atoms): 142 s on 16 vCPUs (AMD EPYC).", "r²SCAN+rVV10 relaxation of a joined cell (144 atoms): 392 s on 16 vCPUs (Intel Xeon).", "r²SCAN+rVV10 relaxation of a bare slab, 2 runs (96 atoms): 79 to 118 s each on 16 vCPUs (AMD EPYC).", "r²SCAN+rVV10 relaxation of a bare film in the DFT code, 2 runs (48 atoms): 58 to 100 s each on 16 vCPUs (AMD EPYC, Intel Xeon).", "r²SCAN+rVV10 relaxation of a metal's crystal and slab, 4 runs (32 atoms): 33 to 49 s each on 16 vCPUs (AMD EPYC, Intel Xeon)."]}